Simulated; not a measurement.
{"formula": "CaLaAl3O7", "space_group": "P2_1", "property": "dielectric response", "method": {"name": "r²SCAN perturbation theory, at 0 K", "program": "dft", "known_error": "In our tests against measurements, in r²SCAN, electronic permittivities of main-group and closed-shell compounds were typically 4% too high (65 crystals), and static ones under 20 were 4% off (85, mostly measured at room temperature)."}, "notes": ["The indices and the reflectance, at normal incidence, hold well below the gap and above the vibrations, and the polarisability is by Clausius and Mossotti's relation. A single permittivity is a mean over directions, and the single index and the reflectance follow from the mean electronic permittivity. The principal indices are listed lowest first, and the birefringence is their spread.", "Tensors have x along a and y in the plane of a and b, and a Born tensor is that of the atom at its site's listed position, with a row for each direction of the field. An element's sites are numbered in the structure's order.", "The listed frequencies are harmonic, at Γ and transverse, with each degenerate set given once. Stability away from Γ wasn't calculated.", "The static permittivity is for a cell that keeps its shape, so it leaves out any part from a piezoelectric strain.", "The remaining notes are on the crystal's structure and ground state.", "The gap in r²SCAN is typically 20 to 30% too narrow, by our tests."], "values": {"static_permittivity": 11.8, "electronic_permittivity": 3.13, "ionic_permittivity": 8.7, "refractive_index": 1.77, "principal_refractive_indices": [1.762, 1.77, 1.773], "birefringence": 0.011, "reflectance_below_the_gap": 0.077, "electronic_polarisability_Å3_per_formula_unit": 15.5, "static_permittivity_tensor": [[8.2, 0, -0.41], [0, 12.9, 0], [-0.41, 0, 14.4]], "electronic_permittivity_tensor": [[3.11, 0, 0], [0, 3.14, 0], [0, 0, 3.13]], "born_charges_e": [{"site": "Ca", "mean": 2.43, "tensor": [[2.33, 0.14, 0.05], [0.13, 2.4, 0.28], [0.03, 0.38, 2.56]]}, {"site": "La", "mean": 3.91, "tensor": [[3.78, -0.01, -0.14], [-0.01, 4.06, 0.45], [-0.16, 0.32, 3.88]]}, {"site": "Al1", "mean": 2.47, "tensor": [[2.62, -0.03, -0.07], [0.02, 2.28, -0.04], [0.13, -0.02, 2.51]]}, {"site": "Al2", "mean": 2.46, "tensor": [[2.76, -0.01, -0.01], [-0.04, 2.4, 0.03], [0, 0.01, 2.22]]}, {"site": "Al3", "mean": 2.66, "tensor": [[2.4, 0.05, 0.08], [-0.02, 2.8, 0.03], [-0.08, -0.02, 2.79]]}, {"site": "O1", "mean": -2.13, "tensor": [[-2.25, -0.03, -0.22], [-0.05, -2.36, 0.38], [-0.17, 0.35, -1.78]]}, {"site": "O2", "mean": -2.05, "tensor": [[-2.18, -0.03, -0.27], [-0.04, -1.69, 0.08], [-0.25, 0.08, -2.28]]}, {"site": "O3", "mean": -1.92, "tensor": [[-1.82, 0.19, 0], [0.16, -2.07, 0.11], [-0.04, 0.08, -1.88]]}, {"site": "O4", "mean": -1.97, "tensor": [[-1.96, 0.2, -0.18], [0.24, -2.05, 0.02], [-0.12, 0.01, -1.9]]}, {"site": "O5", "mean": -1.9, "tensor": [[-1.71, -0.22, 0.12], [-0.23, -1.77, 0.19], [0.06, 0.22, -2.22]]}, {"site": "O6", "mean": -1.96, "tensor": [[-1.93, -0.11, 0.48], [-0.05, -2.03, 0.15], [0.5, 0.16, -1.92]]}, {"site": "O7", "mean": -2.0, "tensor": [[-2.04, -0.1, 0.16], [-0.11, -1.98, -0.23], [0.08, -0.22, -1.97]]}], "infrared_active_frequencies_cm-1": [67, 74, 95, 98, 130, 136, 138, 155, 158, 166, 180, 182, 191, 195, 209, 213, 214, 214, 229, 234, 247, 248, 255, 269, 281, 281, 291, 294, 298, 304, 309, 327, 338, 341, 366, 377, 378, 384, 392, 421, 425, 425, 475, 498, 501, 555, 587, 596, 601, 612, 614, 642, 650, 672, 694, 756, 759, 759, 766, 772, 774, 793, 805, 822, 843, 848, 861, 906, 908], "permittivity_that_each_adds": [0.84, 0.08, 0.01, 0.01, 0.03, 1.48, 0.95, 0.44, 0.1, 0.14, 0.02, 0.0, 0.92, 0.04, 0.05, 0.0, 0.07, 0.18, 0.05, 0.14, 0.32, 0.24, 0.0, 0.11, 0.06, 0.01, 0.05, 0.04, 0.17, 0.13, 0.01, 0.11, 0.03, 0.07, 0.1, 0.41, 0.32, 0.05, 0.02, 0.01, 0.01, 0.01, 0.0, 0.01, 0.01, 0.0, 0.02, 0.0, 0.08, 0.02, 0.0, 0.01, 0.02, 0.0, 0.02, 0.02, 0.01, 0.02, 0.02, 0.29, 0.14, 0.11, 0.01, 0.02, 0.01, 0.01, 0.03, 0.01, 0.0], "other_optical_frequencies_cm-1": [], "highest_polar_longitudinal_frequency_cm-1": 922}, "structure": {"cell": {"a": 5.158, "b": 7.807, "c": 7.796, "beta": 90.33}, "sites": [["Ca", "2a", 0.0209, 0, 0.4196], ["La", "2a", 0.0043, 0.6762, 0.0959], ["Al", "2a", 0.4636, 0.194, 0.5991], ["Al", "2a", 0.4579, 0.4813, 0.8853], ["Al", "2a", 0.5007, 0.8364, 0.757], ["O", "2a", 0.2064, 0.9734, 0.1057], ["O", "2a", 0.2004, 0.6922, 0.3877], ["O", "2a", 0.3109, 1.0043, 0.6728], ["O", "2a", 0.298, 0.4148, 0.0762], ["O", "2a", 0.3174, 0.233, 0.4002], ["O", "2a", 0.3061, 0.6799, 0.8534], ["O", "2a", 0.3183, 0.3487, 0.7311]], "relaxed_in": "r²SCAN", "starting_structure": "a calculated one from the Materials Project"}, "ground_state": {"method": "r²SCAN", "program": "dft", "energy_above_hull_meV_per_atom": 10, "magnetic_order": "none"}, "notes_on_the_results": {"notes": ["Of the 8.70 that the ions add to the mean permittivity, 1.48 comes from the vibration at 136 cm⁻¹ (kinetic energy 35% La, 33% O, 18% Ca and 15% Al), 0.95 from that at 138 cm⁻¹ (53% La, 24% O and 15% Al) and 0.92 from that at 191 cm⁻¹ (57% O, 22% La and 18% Al). The lowest vibration that adds 0.1 or more is at 67 cm⁻¹ (52% Ca, 37% O and 10% La), and adds 0.84. The polar vibrations' mean frequency, weighted by what each adds and taken over inverse squares, is 143 cm⁻¹.", "The lowest optical vibration's kinetic energy is 52% Ca, 37% O and 10% La, and the highest one's 76% O and 24% Al."]}, "run_times": {"this_property": ["r²SCAN DFPT Γ-point phonons, permittivity and Born charges with their ground state (24 atoms, 36 k-points, further k-points of its own for the field's response): 44 s on 16 vCPUs (AMD EPYC)."]}}